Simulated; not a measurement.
{"formula": "MnSn2(BO3)2", "space_group": "C2/m", "property": "refractive index and optical absorption", "method": {"name": "r²SCAN+U+rVV10 by independent particles, moved to HSE06's gap, without excitons, local fields, phonons or spin–orbit coupling", "program": "dft", "known_error": "We have no test on magnets, and in our tests on 54 other crystals with direct gaps over 1.2 eV, it missed the refractive index measured below the gap by 3% on average."}, "notes": ["In a magnet one shift for all transitions is crude, and those within an ion's own shell, which colour many such crystals, are missing. Local fields would lower the index and the absorption most for light polarised perpendicular to its layers. In our tests on four layered semiconductors, that index less the one within the layers was 0.2 to 0.6 too high, so a large birefringence may be half the real one, and a small one many times too small or of the wrong sign.", "The onsets share the error of HSE06's gap. In our tests on eight chalcogenides of divalent manganese, HSE06 missed the measured gap by 0.3 eV on average, and was about 1 eV too narrow in the one oxide.", "The remaining notes are on the crystal's structure and ground state.", "In our tests on oxides of divalent Mn or Ni, the gap in r²SCAN with a U was mostly too narrow, by up to 1.8 eV.", "r²SCAN+U+rVV10 can choose the wrong magnetic order, or give one to a crystal that really has none."], "caution": "The crystal's structure or ground state is in some doubt; see the notes after the results.", "values": {"refractive_index_at_long_wavelengths": 2.11, "electronic_permittivity": 4.46, "refractive_index_at_589_nm": 2.24, "refractive_index_at_589_nm_by_polarisation": {"at 37° from a": 2.1, "at 44° from c": 2.17, "along b": 2.42}, "birefringence_at_long_wavelengths": 0.19, "birefringence_at_589_nm": 0.321, "abbe_number": null, "onset_of_direct_absorption_at_1_per_μm_eV": 2.75, "onset_above_band_gap_eV": 0.08, "onset_of_direct_absorption_at_10_per_μm_eV": 3.3, "direct_absorption_at_589_nm_per_μm": 0, "efficiency_of_an_ideal_solar_cell_0.5_μm_thick_by_direct_absorption_percent": 8.2}, "structure": {"cell": {"a": 8.235, "b": 5.677, "c": 6.223, "beta": 96.29}, "sites": [["Mn", "2a", 0, 0, 0], ["Sn", "4i", 0.2966, 0, 0.6755], ["B", "4i", 0.4001, 0, 0.156], ["O", "4i", 0.2617, 0, 0.0133], ["O", "8j", -0.0186, 0.2952, 0.2271]], "relaxed_in": "r²SCAN+U+rVV10 (U = 1.7 eV on Mn)", "starting_structure": "a calculated one from the Alexandria database"}, "ground_state": {"method": "r²SCAN+U+rVV10", "program": "dft", "energy_above_hull_meV_per_atom": 156, "magnetic_order": "antiferromagnetic"}, "notes_on_the_results": {"notes": ["Every transition is moved up by 0.60 eV, which makes the least direct gap 2.67 eV, as in HSE06. That is also its band gap.", "The transition across r²SCAN+U+rVV10's least direct gap is forbidden or nearly so: its Kane energy 2|p|²/m is under 0.01 eV. The first transition at that point whose mean Kane energy is 1 eV or more lies 0.13 eV higher.", "Some polarisation reaches 1 per μm at 2.68 eV, and at 3.19 eV all of them do, a spread of 0.51 eV. The first polarisation lies at 4° from b and the last at 3° from a, 88° apart.", "Up to 10 eV, the mean ε₂, smoothed, has peaks of 4.5 at 4.5 eV, 4.0 at 6.2 eV and 4.0 at 7.7 eV.", "The mean index rises by 0.1364 from 656 to 486 nm, for an Abbe number of 9.1, which doesn't count, since the crystal absorbs at or near those wavelengths.", "Sunlight (AM1.5G) offers 4.3 mA/cm² above the band gap of 2.67 eV, of which a film 500 nm thick on a mirror, with no reflection at its front, absorbs 3.7. With only the radiative loss of a perfect absorber with that gap, a film's efficiency would be 8.2%.", "The remaining notes are on the crystal's structure and ground state.", "The crystal's relaxation moved far from the starting structure."]}, "run_times": {"this_property": ["HSE06 single point with band energies (22 atoms, 24 k-points, bands at 6 k-points, spin-polarised): 60 s on 16 vCPUs (AMD EPYC).", "r²SCAN+U+rVV10 single point with independent-particle optics, 2 runs (22 atoms, 144 k-points, spin-polarised): 47 s (1 k-point for the optics, 41 empty bands) and 24 min (74 empty bands) on 16 vCPUs (AMD EPYC).", "Together these used 6.9 vCPU-hours."]}}